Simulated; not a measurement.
{"formula": "KLiFeBr4", "space_group": "I-4", "property": "magnetic ground state among collinear orders", "method": {"name": "r²SCAN+U+rVV10 (U = 2.5 eV on Fe)", "program": "dft", "known_error": "On oxides and halides with a U in our tests, it told rightly whether a magnet has a net moment or is an antiferromagnet in 158 of 184, missed measured ordered moments by 0.3 μB on average, and gave an order to 10 of 11 that really have none. Its competing phases and elements may have used any of our builds. Put on one zero, their energies agreed within 0.13 meV per atom in nine of ten, but about one magnetic run in fifty ended in another state."}, "notes": ["The moments are spins alone, and a site's is that within a sphere whose radius is about 0.4 of its atom's shortest bond.", "In our tests on five chlorides and bromides, the gap in r²SCAN with a U was up to 1.5 eV too narrow."], "caution": "Some of these results are doubtful; see the notes after them.", "values": {"magnetic_order": "antiferromagnetic", "kind_of_order_is_decided_in_this_method": false, "net_moment_μB_per_formula_unit": 0.0, "site_moments_μB": {"Fe": [3.59, -3.59]}, "list_of_orders": [{"order": "the ground state's order (spins opposed in half of the Fe–Fe pairs at 6.66 Å and all at 7.20 Å)", "energy_meV_per_magnetic_atom": -0.3}, {"order": "spins opposed in all of the Fe–Fe pairs at 6.66 Å and none at 7.20 Å", "energy_meV_per_magnetic_atom": -0.3}, {"order": "spins opposed in half of the Fe–Fe pairs at 6.66 Å and half at 7.20 Å", "energy_meV_per_magnetic_atom": -0.2}, {"order": "parallel spins", "energy_meV_per_magnetic_atom": 0}]}, "structure": {"cell": {"a": 7.205, "c": 8.589}, "sites": [["K", "2a", 0, 0, 0], ["Li", "2b", 0, 0, 0.5], ["Fe", "2c", 0, 0.5, 0.25], ["Br", "8g", 0.1839, 0.2377, 0.3564]], "relaxed_in": "r²SCAN+U+rVV10 (U = 2.5 eV on Fe)", "starting_structure": "a calculated one from the Alexandria database"}, "ground_state": {"method": "r²SCAN+U+rVV10", "program": "dft", "energy_above_hull_meV_per_atom": 97}, "notes_on_the_results": {"notes": ["By their coarse meshes of k-points, the list's energies can be several meV off.", "The lowest orders that were compared lie within 1 meV per magnetic atom of each other, so in this method the crystal would order only below about 10 K, if at all, unless other pairs of spins couple more strongly.", "The magnetic order is undecided, since the lowest states are too close to rank with confidence. One of them has a net moment of 4.0 μB per formula unit, and the values are for another. Spins are opposed in half of the Fe–Fe pairs at 6.66 Å and in all at 7.20 Å. The spins form alternating (110) layers, 5.1 Å apart. With its spins parallel, the net moment is 4.00 μB per formula unit, which counts the spin outside the spheres too.", "This is the lowest state found from eight collinear starts. The list's distances and energies, per Fe, are from rougher runs with fewer k-points, on the structure relaxed from parallel spins. With the full k-points, and relaxed only where that promised a gain, this state lies 0.3 meV per Fe below parallel spins. Relaxing this order promised next to no gain, so its structure is the one to which the parallel start relaxed. The gap depends on the order: in r²SCAN+U+rVV10 and on the same k-points, another state, with a net moment of 4.0 μB per formula unit, has a gap that is 0.09 eV narrower. The list leaves out the state without moments, which lies at +4290.", "The electrons with a U may settle in several states, and this is the lowest that a search found in this cell."]}}